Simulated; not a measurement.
{"formula": "Er4Ni2InGe4", "space_group": "C2/m", "property": "phonon-limited electrical resistivity", "method": {"name": "Harmonic phonons and their coupling to the electrons by linear response in r²SCAN, without spin–orbit coupling, and then the Boltzmann equation, whose result our own script scales to the converged plasma energy", "program": "our DFT code", "known_error": "In our tests it gave 0.35 to 1.6 times the measured resistivities of 37 compounds, and typically 0.85 times, but no crystal in those tests has 4f moments."}, "notes": ["The mesh of phonons stands for a supercell 13 Å wide. The electrons' smearing of 0.4 eV, with which the phonons were calculated, can hide a weak charge-density wave. For the sums over the Fermi surface, the phonons and their coupling were interpolated onto a much denser mesh.", "The resistivity that is given without an axis is the inverse of the conductivity's mean over directions, the mean free path is a mean too, and the plasma energy a root mean square.", "The 4f moments of Er, which would scatter the carriers too, are left out.", "In our tests on 20 superconductors, λ in r²SCAN was typically 1.5 times the value inferred from experiment.", "The remaining notes are on the crystal's structure and ground state.", "Er is calculated as trivalent, with its 4f electrons held in the core, so their moment and levels are left out. Its PAW file is pslibrary's, regenerated with an added f projector that was set by agreement with VASP."], "caution": "Some of these results are doubtful; see the notes after them.", "structure": {"cell": {"a": 15.308, "b": 4.186, "c": 6.954, "beta": 108.71}, "sites": [["Er", "4i", 0.3443, 0, 0.062], ["Er", "4i", 0.407, 0, 0.6071], ["Ni", "4i", 0.2162, 0, 0.6474], ["In", "2a", 0, 0, 0], ["Ge", "4i", 0.0648, 0, 0.6629], ["Ge", "4i", 0.2039, 0, 0.2725]], "relaxed_in": "r²SCAN", "starting_structure": "a measured one from the Crystallography Open Database"}, "values": {"resistivity_300K_microohm_cm": 47, "principal_resistivity_300K_microohm_cm": [36, 47, 63], "directions_of_principal_resistivity": ["along b", "at 34° to a", "at 16° to c"], "resistivity_rise_300K_percent_per_K": 0.35, "resistivity_77K_microohm_cm": 8.3, "resistivity_of_8nm_wire_along_best_of_three_axes_300K_microohm_cm": 58, "current_weighted_mean_free_path_300K_nm": 7.7, "drude_lifetime_300K_fs": 16, "electronic_thermal_conductivity_by_wiedemann_franz_300K_W_per_m_K": 16, "plasma_energy_eV": 2.6, "principal_plasma_energy_eV": [2.2, 2.5, 3.0], "directions_of_principal_plasma_energy": ["at 21° to c", "at 40° to a", "along b"], "root_mean_square_fermi_speed_1e6_m_per_s": 0.42, "states_of_both_spins_at_fermi_level_per_eV_per_atom": 0.28, "electron_phonon_coupling_lambda": 0.27, "transport_electron_phonon_coupling": 0.27, "phonon_energy_below_which_half_of_the_transport_coupling_lies_meV": 13, "phonon_energy_below_which_half_of_the_resistivity_at_77K_lies_meV": 12}, "ground_state": {"method": "r²SCAN", "program": "our DFT code", "energy_above_hull_meV_per_atom": 0, "magnetic_order_without_4f_moments": "none"}, "notes_on_the_results": {"notes": ["In μΩ cm, the resistivity is 1207 times the transport coupling, λ_tr, over the square of the plasma energy in eV, times 0.97 for how fully 300 K excites the phonons, and times 0.97 for the rest: the current favours the states that scatter least, and the bands change within kT of the Fermi level. The rise with temperature and the value at 77 K are by Ziman's formula, which at 77 K lay 10 to 80% above the full Boltzmann equation in our tests.", "The wire is a square one along b, the best of three directions at right angles, whose walls scatter every electron diffusely. Wires in other directions may differ: in our two tests on cubic metals, they gave up to 7% more in NiAl, and about twice as much in ReO₃.", "The mean free path isn't scaled to the converged plasma energy, and its convergence with the mesh for the Fermi surface wasn't checked. With an eighth of the points on the mesh for the Fermi surface, the resistivity comes out within 1%, and the wire's differs by under 1%. The full mesh's density of states is within 3% of the converged one. The phonons' own mesh wasn't refined. The phonons were calculated directly at none of the wavevectors that would double the primitive cell, so an instability there could be missed."]}, "run_times": {"this_property": ["Our DFT code, r²SCAN single point (11 atoms, 48 k-points): 19 s on 4 vCPUs (Intel Xeon).", "Our DFT code, r²SCAN single point (11 atoms, 432 k-points): 16 s on 16 vCPUs (Intel Xeon).", "Our DFT code, r²SCAN relaxation (11 atoms, 200 k-points, 2 steps): 17 s on 16 vCPUs (Intel Xeon).", "Our DFT code, r²SCAN DFPT electron–phonon coupling with its ground state, Boltzmann resistivity and Eliashberg equations (11 atoms, 243 k-points, 9-point q-mesh, 4,608-point fine k- and q-mesh): 64 min on 60 vCPUs (Intel Xeon).", "Together these used 64 vCPU-hours."]}}